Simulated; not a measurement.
{"formula": "Sc6RuZn5", "space_group": "Cmmm", "property": "relaxed structure and formation energy", "method": {"name": "r²SCAN", "program": "dft", "known_error": "On alloys and other crystals with few anions or none in our tests, it missed measured formation enthalpies by 0.05 eV per atom and volumes by 1.5% on average. Its competing phases and elements may have used any of our builds. Put on one zero, their energies agreed within 0.13 meV per atom in nine of ten, but about one magnetic run in fifty ended in another state."}, "notes": ["A learned potential took the relaxation's first steps, and DFT finished it. No distortion of lower symmetry was looked for, except any that an order of spins or orbitals brings, so the crystal may be unstable against one.", "The hull is built from a list of measured and predicted phases of these elements, in the same method. Most of those were relaxed by a learned potential and then loosely by DFT, which in a few left the potential's cell as it was.", "In our tests the cohesive energies of 22 transition metals missed by 0.4 eV per atom on average, and a compound carries its elements' errors in proportion.", "The states at the Fermi level are averaged over about 0.1 eV.", "A label such as Sc1 counts that element's sites, in the structure's order.", "The formation energy is relative to hcp Sc (ferromagnetic in r²SCAN, unlike the real metal; the moments lower that metal by about 40 meV per Sc atom), hcp Ru and hcp Zn.", "Our list of phases has no other structure of this formula, so none was compared."], "values": {"formation_energy_eV_per_atom": -0.465, "energy_above_hull_meV_per_atom": 0, "cohesive_energy_eV_per_atom": 3.62, "band_gap_eV": 0.0, "states_at_fermi_level_per_eV_per_atom": 0.65, "unenhanced_sommerfeld_coefficient_mJ_per_K2_per_mol_of_atoms": 1.53, "density_g_per_cm3": 5.34, "volume_Å3_per_atom": 18.07, "magnetic_order": "none", "dimensions_of_bonding": 3, "is_polar": false, "nearest_neighbours_Å": {"Sc–Ru": 2.79, "Sc–Zn": 2.83}, "neighbours": {"Sc1": "2 Ru at 2.83 Å, 6 Zn (2 at 2.83, 2 at 2.90 and 2 at 2.91 Å) and 6 Sc (1 at 3.20, 4 at 3.25 and 1 at 3.46 Å)", "Sc2": "1 Ru at 2.79 Å, 7 Zn at 2.84 to 2.92 Å and 6 Sc (3 at 3.25, 2 at 3.38 and 1 at 3.42 Å)", "Ru": "8 Sc (4 at 2.79 and 4 at 2.83 Å) and 6 Zn (4 at 3.30 and 2 at 3.33 Å)", "Zn1": "8 Sc (4 at 2.84 and 4 at 2.90 Å), 4 Zn at 3.30 Å and 2 Ru at 3.33 Å", "Zn2": "8 Sc (2 at 2.83, 4 at 2.84 and 2 at 2.88 Å), 4 Zn (2 at 3.29 and 2 at 3.33 Å) and 2 Ru at 3.30 Å", "Zn3": "8 Sc (4 at 2.89, 2 at 2.91 and 2 at 2.92 Å) and 6 Zn (2 at 3.27, 2 at 3.30 and 2 at 3.33 Å)"}, "lowest_mixture_of_other_formulas": [{"formula": "Sc5RuZn4", "space_group": "P4/mmm", "share_of_atoms": 0.833, "formation_energy_eV_per_atom": -0.471, "structure_is_from": "OQMD"}, {"formula": "ScZn", "space_group": "Pm-3m", "share_of_atoms": 0.167, "formation_energy_eV_per_atom": -0.407, "structure_is_from": "the Materials Project"}], "energy_above_that_mixture_meV_per_atom": -4}, "structure": {"cell": {"a": 4.659, "b": 13.97, "c": 6.663}, "sites": [["Sc", "4k", 0, 0, 0.2404], ["Sc", "8n", 0, 0.3375, 0.2435], ["Ru", "2b", 0.5, 0, 0], ["Zn", "2c", 0.5, 0, 0.5], ["Zn", "4i", 0, 0.167, 0], ["Zn", "4j", 0, 0.1677, 0.5]], "relaxed_in": "r²SCAN", "before_relaxation": {"source": "a calculated one from the Alexandria database", "space_group": "Cmmm", "cell": {"a": 4.693, "b": 14.051, "c": 6.682}, "sites": [["Sc", "4k", 0, 0, 0.24], ["Sc", "8n", 0, 0.3381, 0.2442], ["Ru", "2b", 0.5, 0, 0], ["Zn", "2c", 0.5, 0, 0.5], ["Zn", "4i", 0, 0.1694, 0], ["Zn", "4j", 0, 0.1683, 0.5]]}}, "notes_on_the_results": {"notes": ["The relaxed crystal is itself among the listed phases, one from Alexandria.", "No lower state came from starting with parallel or opposed spins."]}, "run_times": {"relaxation_and_ground_state": ["The learned potential PET-MAD, first guess at the structure, which DFT may not use (12 atoms): 14 s on 4 vCPUs (AMD EPYC).", "r²SCAN single point, 10 runs (12 atoms): from 10 s (144 k-points, light settings) to 28 s (144 k-points, spin-polarised, light settings) on 4 vCPUs (AMD EPYC), summing to 3.3 min.", "r²SCAN single point, 3 runs: from 9 s (12 atoms, 432 k-points) to 16 s (24 atoms, 80 k-points, spin-polarised, light settings) on 16 vCPUs (AMD EPYC), summing to 40 s.", "r²SCAN relaxation, 2 runs (12 atoms, 5 steps): 13 s (200 k-points) and 20 s (432 k-points) on 16 vCPUs (AMD EPYC).", "r²SCAN single point with band energies (12 atoms, 192 k-points, bands at 188 k-points): 14 s on 16 vCPUs (AMD EPYC).", "Together these used 37 vCPU-minutes."]}}